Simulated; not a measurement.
{"formula": "CsRbF3", "space_group": "Cm", "property": "magnetic ordering temperature, exchange couplings and magnons", "method": {"name": "r²SCAN linear response, with a classical Monte Carlo", "program": "The DFT code and UppASD 6.0.2", "known_error": "Our tests had too few crystals with such spins to give its error."}, "notes": ["These values belong to the calculated collinear order, which may well not be the real one, and another order would have others.", "The spins are turned slightly, with all the electrons free to relax, and the energy is mapped on E = −Σ J e·e over pairs of unit vectors, so a positive J favours parallel spins.", "The response is on a k-mesh of 96 points, with 112 empty bands and a smearing of 0.05 eV.", "The Curie–Weiss temperature is much rougher than an ordering temperature, and can have the wrong sign where couplings compete.", "With the same couplings, quantum spins S would have mean-field and Curie–Weiss temperatures (S + 1)/S times as large as these classical ones.", "An element's sites are numbered as they come in the structure.", "The remaining notes are on the crystal's structure and ground state.", "Where the moments lie on non-metals, the gap in r²SCAN can be far narrower than a hybrid functional's.", "r²SCAN can choose the wrong magnetic order, or give one to a crystal that really has none."], "caution": "Some of these results are doubtful; see the notes after them.", "values": {"curie_temperature_K": null}, "structure": {"cell": {"a": 7.84, "b": 4.091, "c": 7.984, "beta": 119.46}, "sites": [["Cs", "2a", 0, 0, 0], ["Rb", "2a", 0.4294, 0, 0.5372], ["F", "2a", 0.2045, 0, 0.7593], ["F", "2a", 0.6372, 0, 0.3385], ["F", "2a", 0.8195, 0, 0.2399]], "relaxed_in": "r²SCAN", "starting_structure": "a calculated one from the Alexandria database"}, "ground_state": {"method": "r²SCAN", "program": "dft", "energy_above_hull_meV_per_atom": 27, "magnetic_order": "ferromagnetic", "kind_of_order_is_decided_in_this_method": false}, "notes_on_the_results": {"notes": ["None of the figures below is given as a value, since its spins lie on molecules or small clusters, whose atoms turn together, and the model takes each atom for a spin of its own.", "In this calculation it is an insulator. Its spins are F2 0.50 and F3 0.50 μB, with what they induce around them.", "The chief couplings in meV, each with the first atom's number of such neighbours: F2–F3 +372.0 (1 at 1.94 Å), +1.4 (2 at 3.01 Å); F2–F2 +0.01 (2 at 4.09 Å), −0.44 (4 at 4.42 Å); F3–F3 +0.02 (2 at 4.09 Å).", "All of one atom's couplings add up to: F2 +372, F3 +373 meV. The model fades them out between 7 and 14 Å, and each sum is of the faded ones, though the chief couplings are given whole.", "In the model this order is stable against every small turn, so no spiral, canting or other order lies lower.", "In a classical Monte Carlo (UppASD) it is disordered even at a twenty-fifth of the 1440 K of mean field, so no ordering temperature or magnons are given. Its couplings of over a twentieth of the strongest join the spins only into small groups. The Curie–Weiss temperature is +1440 K for these classical spins.", "The remaining notes are on the crystal's structure and ground state.", "The magnetic order is undecided, since the lowest states are too close to rank with confidence.", "The gap depends on the order: in r²SCAN and on the same k-points, another state, with opposed spins and no net moment, has a gap that is 0.09 eV wider."]}, "run_times": {"this_property": ["r²SCAN single point (10 atoms, 72 k-points, spin-polarised, light settings): 11 s on 16 vCPUs (Intel Xeon).", "r²SCAN single point with exchange couplings (10 atoms, 96 k-points, spin-polarised): 5.2 min on 16 vCPUs (Intel Xeon).", "UppASD, classical Heisenberg Monte Carlo temperature scan with the model's ground state and spin waves (4 spins and 382 couplings per cell, supercells of some thousands of spins): 9 s on 16 vCPUs (AMD EPYC).", "Together these used 89 vCPU-minutes."]}}